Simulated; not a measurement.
{"formula": "Fe3O4", "space_group": "Fd-3m", "property": "relaxed structure and ground state", "method": {"name": "LAK", "program": "VASP 6.6.1", "in_general": "The crystal is relaxed with density functional theory in VASP, a plane-wave PAW code, using LAK, a meta-GGA functional, with spin. DFT starts from a learned potential's guess (PET-MAD or PET-OMat) where that lies near the starting structure, and from the starting structure too where the guess goes far. A few collinear magnetic orders are tried wherever a moment survives, and the relaxation keeps the starting symmetry unless such an order lowers it. All this is at 0 K, for perfectly ordered crystals, without zero-point energy, spin–orbit coupling, a Hubbard U or long-range dispersion forces. VASP gives the energies, forces and stresses, and our own optimiser moves the atoms and the cell, with the stress corrected for the finite cutoff.", "caveats": ["The ground state's runs didn't search the filling of the open d or f shell, so a state of lower energy, perhaps with a gap, may have been missed."]}, "values": {"volume_Å3_per_atom": 10.78, "density_g_per_cm3": 5.1, "formation_energy_eV_per_atom": -1.786, "band_gap_eV": 0.0, "magnetic_order": "ferrimagnetic", "net_spin_moment_μB_per_formula_unit": 4.0, "largest_atomic_spin_moment_μB": 3.72}, "structure": {"origin_choice": 2, "cell": {"a": 8.451}, "sites": [["Fe", "8a", 0.125, 0.125, 0.125], ["Fe", "16d", 0.5, 0.5, 0.5], ["O", "32e", 0.2547, 0.2547, 0.2547]], "relaxed_in": "LAK", "starting_structure": "a measured one from the Crystallography Open Database", "before_relaxation": {"space_group": "Fd-3m", "origin_choice": 2, "cell": {"a": 8.395}, "sites": [["Fe", "8a", 0.125, 0.125, 0.125], ["Fe", "16d", 0.5, 0.5, 0.5], ["O", "32e", 0.2546, 0.2546, 0.2546]]}}, "measured": ["Measured at 293 K: a = 8.395 Å (Gatta et al., Physics and Chemistry of Minerals, 2007; COD 9010939). The relaxed volume is 2.0% larger. In the measured cell, the relaxed fractional coordinates put every atom within 0.01 Å of its measured place."], "notes_on_the_results": {"notes": ["Relaxed Fe₃O₄: space group Fd-3m, 14 atoms in the primitive cell, 10.78 Å³ per atom, 5.10 g/cm³", "Neighbours: Fe1 has 4 O at 1.90 Å [FeO₄ tetrahedron]. Fe2 has 6 O at 2.07 Å [FeO₆ octahedron]. O has 4 Fe (1 at 1.90 and 3 at 2.07 Å). The shortest Fe–Fe distance is 2.99 Å.", "Formation energy: −1.786 eV per atom, from ferromagnetic bcc Fe (space group Im-3m) and O₂ molecules.", "Magnetism: ferrimagnetic, with a net moment of 4.00 μB per formula unit (μ₀M = 0.618 T). Spins are parallel out to 2.99 Å, and opposed in all of the Fe1–Fe2 pairs at 3.50 Å and in none of the Fe1–Fe1 pairs at 3.66 Å. The moments within atomic spheres, whose radii are about 0.4 of each atom's shortest bond and so grow with it, are Fe1 −3.68, Fe2 3.72, O 0.07 μB.", "This is the lowest state found from 11 collinear starts. On the structure relaxed from parallel spins, rougher runs with fewer k-points give the states these energies in meV per Fe, by the share of pairs that are opposed: this order (none of Fe2–Fe2 at 3.02 Å and all of Fe1–Fe2 at 3.54 Å), −151; none of Fe2–Fe2 at 3.02 Å and half of Fe1–Fe2 at 3.54 Å, −88; half of Fe2–Fe2 at 3.02 Å and 3/4 of Fe1–Fe2 at 3.54 Å, −81; parallel, 0. With each relaxed and with the full k-points, this state lies 177 meV per Fe below parallel spins. The list leaves out further states, from −57 up.", "Band gap (LAK): none, so it is a metal. The density of states at the Fermi level, averaged over about 0.1 eV, is 0.49 per eV per atom. Its spin polarisation is 100%, in favour of the minority spin. It is a half-metal: the majority spin has a gap of 1.99 eV, with the Fermi level 1.74 eV above the gap's lower edge."]}, "run_times": {"this_calculation": ["VASP, LAK single point, 14 runs (14 atoms): from 2.3 min (5×5×5 k-mesh, light settings) to 15 min (5×5×5 k-mesh, spin-polarised, light settings) on 4 vCPUs (AMD EPYC), summing to 1.8 h.", "VASP, LAK single point, 2 runs (28 atoms, spin-polarised, light settings): 9.8 min (64 k-points) and 17 min (54 k-points) on 16 vCPUs (Intel Xeon).", "The learned potential PET-OMat, finite-difference Hessian to precondition DFT's relaxation, 2 runs (14 atoms): 7 s each on 4 vCPUs (AMD EPYC).", "VASP, LAK relaxation, 2 runs (14 atoms, 5×5×5 k-mesh, spin-polarised, 4 steps): 9.9 to 12 min each on 16 vCPUs (Intel Xeon).", "VASP, LAK single point with band energies (14 atoms, 7×7×7 k-mesh, bands at 55 k-points, spin-polarised): 9.8 min on 16 vCPUs (Intel Xeon).", "Together these used 23 vCPU-hours."]}}